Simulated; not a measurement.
{"formula": "LaGdCu2O4", "space_group": "P-3m1", "property": "Mössbauer parameters", "of": {"nucleus": "155Gd"}, "method": {"name": "r²SCAN", "program": "dft", "known_error": "In our tests its isomer shifts missed 17 measured ones by 0.02 mm/s on average, of a range of 0.7."}, "notes": ["The parameters are for atoms at rest. Velocities are for the γ ray of 86.5 keV. The coupling is eQVzz, for the ground level's tabulated quadrupole moment Q of +1270 mb (Stone, IAEA, INDC(NDS)-0833, 2021).", "The isomer shift is against a source in SmPd₃, from the density at the nucleus by a straight line that is fitted to the measured shifts of 17 sites. Thirteen of those sites are in closely related silicides, and none is in an oxide. In our tests on three metals, Vzz was 0.4 to 1.6 times the measured one.", "Spin–orbit coupling is left out, which can move the gradients at and beside Gd. In our tests it moved some heavy elements' by next to nothing, and Bi's in Bi₂Se₃ by over half.", "The gradients are those of the magnetic state, whose order, uneven filling of the orbitals or slight distortion can give a site a gradient or an asymmetry that the structure's symmetry forbids.", "The remaining notes are on the crystal's structure and ground state.", "r²SCAN binds monovalent Cu in oxides too weakly against divalent Cu and the metal, by about 0.1 eV for each Cu atom in our test against measurement. So it makes Cu₂O unstable against CuO and Cu, though the real one is stable.", "The gap in r²SCAN is typically 20 to 30% too narrow, by our tests.", "r²SCAN can choose the wrong magnetic order, or give one to a crystal that really has none."], "values": {"sites": {"Gd": {"isomer_shift_mm_per_s": 0.58, "quadrupole_coupling_mm_per_s": 12.77, "Vzz_1e21_V_per_m2": 29.0, "asymmetry": 0, "Vzz_axis": "along c"}}}, "structure": {"cell": {"a": 3.735, "c": 11.3}, "sites": [["La", "1a", 0, 0, 0], ["Gd", "1b", 0, 0, 0.5], ["Cu", "2d", "1/3", "2/3", 0.2553], ["O", "2d", "1/3", "2/3", 0.0961], ["O", "2d", "1/3", "2/3", 0.4143]], "relaxed_in": "r²SCAN", "starting_structure": "a calculated one from the Open Quantum Materials Database"}, "ground_state": {"method": "r²SCAN", "program": "dft", "energy_above_hull_meV_per_atom": 39, "magnetic_order": "antiferromagnetic"}, "notes_on_the_results": {"notes": ["No hyperfine field is given, since in our tests at Eu and Gd its contact part was 3 to 8 times the whole measured field."]}, "run_times": {"this_property": ["r²SCAN single point with electric field gradients (32 atoms, 144 k-points, spin-polarised): 3.2 min on 16 vCPUs (Intel Xeon)."]}}